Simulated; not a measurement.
{"formula": "FeHf5Te3", "space_group": "Pnma", "property": "Bader charges", "method": {"name": "r²SCAN, with Bader's analysis of the density", "program": "our DFT code", "known_error": "In our tests on over 100 crystals, our DFT code's and VASP's mean charges of an element differed by 0.01 e in the median, and by about 0.3 e at most, in perchlorates, where our DFT code's match a calculation with all the electrons."}, "notes": ["Sites are numbered by element in the order of the structure's list, and are given only where an element's atoms differ by 0.05 e or more.", "A Bader charge is not an oxidation state: in a salt it's usually smaller, and in an alloy it also counts how the atoms share the space.", "Our own script averages the atoms' charges, and gives any maximum of the density on a bond between two like atoms of a non-metal or metalloid to those atoms.", "Electrons between the atoms, as in an electride, count as an atom's unless the density has a maximum there.", "The values leave out spin–orbit coupling.", "The remaining notes are on the crystal's structure and ground state.", "r²SCAN can give a metal moments that are too large, or that the real one lacks, and can choose the wrong order."], "caution": "The crystal's structure or ground state is in some doubt; see the notes after the results.", "structure": {"cell": {"a": 18.055, "b": 3.688, "c": 13.326}, "sites": [["Fe", "4c", 0.1303, 0.25, 0.0244], ["Hf", "4c", 0.1226, 0.25, 0.7767], ["Hf", "4c", 0.2435, 0.25, 0.1425], ["Hf", "4c", 0.2884, 0.25, 0.4397], ["Hf", "4c", 0.4127, 0.25, 0.6542], ["Hf", "4c", 0.4573, 0.25, 0.4312], ["Te", "4c", -0.0003, 0.25, 0.2857], ["Te", "4c", 0.1498, 0.25, 0.5594], ["Te", "4c", 0.2936, 0.25, 0.8067]], "relaxed_in": "r²SCAN", "starting_structure": "a calculated one from the Materials Project"}, "values": {"mean_charges_e": {"Fe": -2.07, "Hf": 1.09, "Te": -1.12}, "charges_of_unlike_sites_e": {"Hf1": 0.99, "Hf2": 1.34, "Hf3": 1.14, "Hf4": 1.12, "Hf5": 0.83, "Te1": -1.09, "Te2": -1.04, "Te3": -1.23}, "mean_basin_volumes_Å3": {"Fe": 21.6, "Hf": 17.3, "Te": 37.2}}, "ground_state": {"method": "r²SCAN", "program": "our DFT code", "energy_above_hull_meV_per_atom": 32, "magnetic_order": "ferromagnetic", "kind_of_order_is_decided_in_this_method": false}, "notes_on_the_results": {"notes": ["The remaining notes are on the crystal's structure and ground state.", "The magnetic order is undecided, since the lowest states are too close to rank with confidence."]}, "run_times": {"this_property": ["Our DFT code, r²SCAN single point with Bader charges (36 atoms, 120 k-points, spin-polarised): 17 min on 16 vCPUs (AMD EPYC)."]}}